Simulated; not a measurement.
{"formula": "BaNi2Si2", "space_group": "Cmcm", "property": "Raman spectrum", "method": {"name": "harmonic modes at Γ, from force constants by perturbation theory in r²SCAN", "program": "The DFT code, with our own scripts for the modes and their symmetries", "known_error": "In our tests on 8 metals, half of 23 measured Raman lines were met within 2.1%, but three were 13 to 15% off."}, "notes": ["Only a few kinds of bond are examined in naming a mode's motion, so it may also stretch others.", "The lines' areas aren't calculated.", "The k-points can move a metal's low modes far: in our tests a denser mesh raised one by half in one metal, and made a large imaginary one real in another."], "caution": "Some of these results are doubtful; see the notes after them.", "values": {"lines_allowed_by_symmetry": 15, "strongest_line_cm-1": null, "strongest_line_percent_of_area": null, "strongest_line_efficiency_1e-9_per_cm_per_sr": null, "total_efficiency_1e-9_per_cm_per_sr": null, "lines": [{"frequency_cm-1": 37, "symmetry": "B1g", "kinetic_energy_and_motion": "Ba 99%"}, {"frequency_cm-1": 80, "symmetry": "Ag", "kinetic_energy_and_motion": "Ba 99%"}, {"frequency_cm-1": 103, "symmetry": "B3g", "kinetic_energy_and_motion": "Ba 100%"}, {"frequency_cm-1": 144, "symmetry": "B1g", "kinetic_energy_and_motion": "Ni 93%"}, {"frequency_cm-1": 147, "symmetry": "B2g", "kinetic_energy_and_motion": "Ni 95%"}, {"frequency_cm-1": 191, "symmetry": "B1g", "kinetic_energy_and_motion": "Ni 80%, Si 20%"}, {"frequency_cm-1": 194, "symmetry": "B2g", "kinetic_energy_and_motion": "Ni 80%, Si 20%"}, {"frequency_cm-1": 225, "symmetry": "B3g", "kinetic_energy_and_motion": "Ni 78%, Si 22%"}, {"frequency_cm-1": 226, "symmetry": "Ag", "kinetic_energy_and_motion": "Ni 78%, Si 21%"}, {"frequency_cm-1": 275, "symmetry": "B3g", "kinetic_energy_and_motion": "Si 98%"}, {"frequency_cm-1": 292, "symmetry": "Ag", "kinetic_energy_and_motion": "Si 99%"}, {"frequency_cm-1": 385, "symmetry": "B1g", "kinetic_energy_and_motion": "Si 74%, Ni 26%; stretches Ni–Si"}, {"frequency_cm-1": 388, "symmetry": "B2g", "kinetic_energy_and_motion": "Si 75%, Ni 25%; stretches Ni–Si"}, {"frequency_cm-1": 410, "symmetry": "B3g", "kinetic_energy_and_motion": "Si 79%, Ni 21%; stretches Ni–Si"}, {"frequency_cm-1": 411, "symmetry": "Ag", "kinetic_energy_and_motion": "Si 79%, Ni 20%; stretches Ni–Si"}], "optical_modes_by_where_symmetry_allows_them": {"Raman": "4Ag + 4B1g + 3B2g + 4B3g", "infrared": "4B1u + 4B2u + 2B3u", "neither Raman nor infrared": "2Au"}}, "structure": {"cell": {"a": 6.45, "b": 5.326, "c": 11.484}, "sites": [["Ba", "4c", 0, 0.2029, 0.25], ["Ni", "8e", 0.204, 0, 0], ["Si", "8f", 0, 0.3113, 0.565]], "relaxed_in": "r²SCAN", "starting_structure": "a measured one from the Crystallography Open Database"}, "ground_state": {"method": "r²SCAN", "program": "dft", "energy_above_hull_meV_per_atom": 0, "magnetic_order": "none"}, "notes_on_the_results": {"notes": ["In r²SCAN the crystal has no gap, so any laser would be in resonance.", "A separate calculation of its harmonic spectrum, by frozen waves, found no imaginary mode at its own wavevectors."]}, "run_times": {"this_property": ["r²SCAN DFPT Γ-point phonons with their ground state (10 atoms, 512 k-points): 14 min on 16 vCPUs (AMD EPYC)."]}}